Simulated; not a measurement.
{"formula": "LaPtO3", "space_group": "Pbcm", "property": "orbital make-up of the electronic states", "method": {"name": "r²SCAN, with Löwdin's projections of the states", "program": "our DFT code", "known_error": "In our tests on 61 crystals, our DFT code and VASP agreed within 0.05 eV on a centre and 1 point on a share nine times in ten, but another choice of orbitals often changes a share by 10 to 60% of itself, and typically moves a centre by 0.1 eV, or by 0.3 for an early metal's d and 0.7 for a metal's p."}, "notes": ["Our DFT code projects the states on free atoms' orbitals, made orthogonal by Löwdin's method, and our own script averages over energy, so counts and shares are approximate.", "A shell's centre is the mean energy of the middle 80% of its filled states, over all its element's atoms, and its marks are the means around their 10% and 90% points. Its count includes its share of the bonds, so a formally empty shell has one too.", "What a shell has below the lowest energy that is counted, as in the 2s bands of N, O and F, is left out, so its count can be short.", "Energies are from the valence-band top, and states are counted down to −12 eV. A shell may have gaps between its marks, so its centre is a mean and needn't be a level. Weight in a distant band can pull a mark far out, and the centre too.", "The shares of the highest filled and the lowest empty state are means over any states that are degenerate with them. Those within 0.3 eV can differ, since a flatter band nearby can outweigh that state.", "The rest of the states lies in shells that aren't named, such as most elements' outer s, or in no orbital, as between the atoms. Most metals' empty p shells aren't projected on, so their neighbours' counts and shares take in part of that weight.", "The d shell of La is wide enough to take in part of the neighbours' states, so its weight in the filled states can be too high.", "The f shell of La is empty in the free atom, so its count is mixed in from other states, and its weight in the filled states depends much on the projection.", "These states are calculated without spin–orbit coupling, which would split Pt 5d, and could mix or swap the make-up of the band edges.", "The remaining notes are on the crystal's structure and ground state.", "With spin–orbit coupling a gap in r²SCAN is usually too narrow, so it needn't be nearer the real one than the gap without.", "r²SCAN can choose the wrong magnetic order, or give one to a crystal that really has none."], "caution": "The crystal's structure or ground state is in some doubt; see the notes after the results.", "values": {"filled_shells": {"La 5d": {"electrons_per_atom": 1.1, "centre_eV": -3.37, "lower_mark_eV": -5.7, "upper_mark_eV": -0.9}, "La 4f": {"electrons_per_atom": 0.2, "centre_eV": -2.13, "lower_mark_eV": -4.5, "upper_mark_eV": -0.3}, "Pt 5d": {"electrons_per_atom": 7.9, "centre_eV": -2.87, "lower_mark_eV": -6.3, "upper_mark_eV": -0.3}, "O 2p": {"electrons_per_atom": 4.8, "centre_eV": -3.19, "lower_mark_eV": -6.1, "upper_mark_eV": -0.6}}, "shares_within_0.3_eV_of_the_valence_band_top_percent": {"O 2p": 48, "Pt 5d": 46, "La 5d": 2, "La 4f": 1, "the rest": 3}, "shares_within_0.3_eV_of_the_conduction_band_bottom_percent": {"Pt 5d": 50, "O 2p": 42, "La 5d": 3, "La 4f": 1, "the rest": 4}, "shares_of_the_highest_filled_state_percent": {"O 2p": 49, "Pt 5d": 44, "La 5d": 2, "La 4f": 1, "the rest": 2}, "shares_of_the_lowest_empty_state_percent": {"Pt 5d": 53, "O 2p": 39, "La 5d": 3, "La 4f": 1, "the rest": 4}}, "structure": {"cell": {"a": 4.054, "b": 13.081, "c": 5.648}, "sites": [["La", "4d", 0.2364, 0.0814, 0.25], ["Pt", "4d", 0.4326, 0.8314, 0.25], ["O", "4c", 0.36, 0.25, 0], ["O", "8e", 0.2441, 0.5791, 0.5085]], "relaxed_in": "r²SCAN", "starting_structure": "a calculated one from the Alexandria database"}, "ground_state": {"method": "r²SCAN", "program": "our DFT code", "energy_above_hull_meV_per_atom": 54, "magnetic_order": "antiferromagnetic"}, "notes_on_the_results": {"notes": ["The remaining notes are on the crystal's structure and ground state.", "Without a U, the gap in r²SCAN of a compound with moments on an open d shell can be several times too narrow.", "The moments vanish in a run with spin–orbit coupling, so the magnetic order that is given may exist only without it."]}, "run_times": {"this_property": ["Our DFT code, r²SCAN single point with density of states (20 atoms, 105 k-points, 700-point k-mesh for the density of states, spin-polarised): 3.5 min on 16 vCPUs (AMD EPYC)."]}}